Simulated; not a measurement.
{"formula": "Ga7Te10", "space_group": "R32", "property": "a calculation that gave no result", "of": {"calculation": "the electrons' response", "settings": {"functional": "hse06"}}, "method": {"name": "the electrons' response in HSE06, for the crystal as relaxed in r²SCAN+rVV10", "program": "dft"}, "notes": ["The remaining notes are on the crystal's structure and ground state.", "Without spin–orbit coupling, a narrow gap in r²SCAN+rVV10 of a compound of Sb, Te, Hg or Tl can be too wide as well as too narrow."], "structure": {"cell": {"a": 14.389, "c": 17.886}, "sites": [["Ga", "6c", 0, 0, 0.069], ["Ga", "18f", 0.0042, 0.4166, 0.7488], ["Ga", "18f", 0.0787, 0.1929, 0.2691], ["Te", "6c", 0, 0, 0.332], ["Te", "9d", 0.5872, 0, 0], ["Te", "9e", 0.1717, 0, 0.5], ["Te", "18f", 0.0316, 0.4665, 0.3954], ["Te", "18f", 0.0532, 0.8621, 0.1279]], "relaxed_in": "r²SCAN+rVV10", "starting_structure": "a measured one from the Crystallography Open Database"}, "ground_state": {"method": "r²SCAN+rVV10", "program": "dft", "energy_above_hull_meV_per_atom": 0, "magnetic_order": "none"}, "notes_on_the_results": {"notes": ["It was stopped before it finished."]}, "run_times": {"this_calculation": ["HSE06 single point (34 atoms, 3×3×3 k-mesh): 3.6 min on 16 vCPUs (AMD EPYC).", "HSE06 DFPT permittivity and Born charges with their ground state, unfinished (34 atoms, 3×3×3 k-mesh): 10 h on 32 vCPUs (AMD EPYC).", "Together these used 321 vCPU-hours."]}}